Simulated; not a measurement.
{"formula": "CaCuSi3", "space_group": "I4mm", "property": "plasma frequency and Fermi velocity", "method": {"name": "r²SCAN", "program": "The DFT code and BoltzTraP2 26.3.1", "known_error": "In our tests on 28 metals, its plasma frequencies missed the measured ones by 13% in the median and were mostly too high, most of all in the magnets Fe and FeSn, at 1.7 and 2.6 times the measured."}, "notes": ["BoltzTraP2 interpolated the bands from 556 irreducible k-points. The sums over the Fermi surface are at 300 K, without spin–orbit coupling. The plasma frequency is Drude's, unscreened. All electrons are taken to have one mean free path λ, which isn't calculated. Correlations that make electrons heavier are left out."], "values": {"plasma_frequency_eV": 5.7, "rms_fermi_velocity_1e5_m_per_s": 11.1, "resistivity_times_mean_free_path_1e-16_ohm_m2": 18.0, "lowest_plasma_frequency_eV": 2.6, "highest_plasma_frequency_eV": 6.74, "resistivity_times_mean_free_path_along_best_axis_1e-16_ohm_m2": 13.4, "resistivity_times_mean_free_path_along_worst_axis_1e-16_ohm_m2": 55.2}, "structure": {"cell": {"a": 4.162, "c": 9.708}, "sites": [["Ca", "2a", 0, 0, 0], ["Cu", "2a", 0, 0, 0.3685], ["Si", "2a", 0, 0, 0.6095], ["Si", "4b", 0, 0.5, 0.2479]], "relaxed_in": "r²SCAN", "starting_structure": "a calculated one from the Open Quantum Materials Database"}, "ground_state": {"method": "r²SCAN", "program": "dft", "energy_above_hull_meV_per_atom": 100, "magnetic_order": "none"}, "notes_on_the_results": {"notes": ["The plasma frequency is 6.74 eV in the ab plane and 2.60 along c, with a root mean square of 5.70. On their own k-mesh, these sums have 0.17 states per eV and atom at the Fermi level.", "The resistivity times λ is 13.4 × 10⁻¹⁶ Ω m² in the ab plane and 55.2 along c, with a harmonic mean of 18.0."]}, "run_times": {"this_property": ["r²SCAN single point with band energies, 4 runs (5 atoms, 512 k-points): from 9 s (bands at 89 k-points) to 24 s (bands at 320 k-points) on 4 vCPUs (AMD EPYC), summing to 75 s.", "r²SCAN single point with band energies (5 atoms, 512 k-points, bands at 556 k-points): 8 s on 16 vCPUs (AMD EPYC).", "BoltzTraP2, band interpolation and Boltzmann transport, 3 runs (5 atoms, 5 bands): from 8 s (556 irreducible k-points) to 9 s (264 irreducible k-points) on 4 vCPUs (Intel Xeon), summing to 26 s.", "Together these used 8.9 vCPU-minutes."]}}